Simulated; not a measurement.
{"formula": "TlCu2TcCl8", "space_group": "P-1", "property": "magnetic ground state among collinear orders", "method": {"name": "r²SCAN+rVV10", "program": "dft", "known_error": "On insulators without a U in our tests, it told rightly whether a magnet has a net moment or is an antiferromagnet in 124 of 135, missed measured ordered moments by 0.4 μB on average, and gave an order to 9 of 22 that really have none. Its competing phases and elements may have used any of our builds. Put on one zero, their energies agreed within 0.13 meV per atom in nine of ten, but about one magnetic run in fifty ended in another state."}, "notes": ["The moments are spins alone, and a site's is that within a sphere whose radius is about 0.4 of its atom's shortest bond. That holds only a third to three quarters of a 4d or 5d ion's spin.", "A label such as Cl1 counts that element's sites, in the structure's order.", "The values with spin–orbit coupling rest on a further run, with no atom moved and the spins started along c. All the others leave it out.", "r²SCAN binds monovalent Cu in halides too weakly against divalent Cu and the metal, by 0.3 to 0.5 eV for each Cu atom in our tests against measurement. So it makes the real CuCl, CuBr and CuI unstable, and halides with less Cu too stable.", "Without a U, the gap in r²SCAN+rVV10 of a compound with moments on an open d shell can be several times too narrow."], "caution": "Some of these results are doubtful; see the notes after them.", "values": {"magnetic_order": "antiferromagnetic", "kind_of_order_is_decided_in_this_method": true, "net_moment_μB_per_formula_unit": 0.0, "site_moments_μB": {"Cu": [0.33, -0.33], "Tc": [1.95, -1.95], "Cl1": [0.03, -0.03], "Cl2": [0.08, -0.08], "Cl4": [0.08, -0.08]}, "with_spin_orbit": {"sizes_of_spin_moments_μB": {"Cu": 0.33, "Tc": 1.95}}, "without_it_on_the_same_k_points": {"sizes_of_spin_moments_μB": {"Cu": 0.33, "Tc": 1.95}}, "list_of_orders": [{"order": "the ground state's order (spins opposed in none of the Cu–Cu pairs at 3.04 Å, all of the Cu–Tc pairs at 3.67 Å, none at 4.15 Å and all of the Cu–Cu pairs at 6.46 Å)", "energy_meV_per_magnetic_atom": -13.0}, {"order": "spins opposed in none of the Cu–Cu pairs at 3.04 Å, all of the Cu–Tc pairs at 3.67 Å, all at 4.15 Å and all of the Cu–Cu pairs at 6.46 Å", "energy_meV_per_magnetic_atom": -12.5}, {"order": "spins opposed in none of the Cu–Cu pairs at 3.04 Å, all of the Cu–Tc pairs at 3.67 Å, none at 4.15 Å and none of the Cu–Cu pairs at 6.46 Å", "energy_meV_per_magnetic_atom": -9.9}, {"order": "Cu opposed to Tc (spins opposed in none of the Cu–Cu pairs at 3.04 Å, all of the Cu–Tc pairs at 3.67 Å, all at 4.15 Å and none of the Cu–Cu pairs at 6.46 Å)", "energy_meV_per_magnetic_atom": -7.1}, {"order": "parallel spins", "energy_meV_per_magnetic_atom": 0}, {"order": "spins opposed in all of the Cu–Cu pairs at 3.04 Å, all of the Cu–Tc pairs at 3.67 Å, none at 4.15 Å and all of the Cu–Cu pairs at 6.46 Å", "energy_meV_per_magnetic_atom": 23}]}, "structure": {"cell": {"a": 5.975, "b": 6.436, "c": 8.052, "alpha": 73.9, "beta": 80.59, "gamma": 84.91}, "sites": [["Tl", "1a", 0, 0, 0], ["Cu", "2i", 0.4826, 0.5204, 0.8111], ["Tc", "1g", 0, 0.5, 0.5], ["Cl", "2i", 0.085, 0.5224, 0.7743], ["Cl", "2i", 0.167, 0.8295, 0.3639], ["Cl", "2i", 0.3506, 0.3051, 0.4558], ["Cl", "2i", 0.5147, 0.7679, 0.9614]], "relaxed_in": "r²SCAN+rVV10", "starting_structure": "a calculated one from the Alexandria database"}, "ground_state": {"method": "r²SCAN+rVV10", "program": "dft", "energy_above_hull_meV_per_atom": 41}, "notes_on_the_results": {"notes": ["By their coarse meshes of k-points, the list's energies can be several meV off.", "Spins are parallel out to 3.02 Å, and opposed in all of the Cu–Tc pairs at 3.66 Å and in none at 4.15 Å.", "This is the lowest state found from 23 collinear starts. The list's distances and energies, per Cu or Tc atom, are from rougher runs with fewer k-points, on the structure relaxed from parallel spins. With the two compared states relaxed and with the full k-points, this state lies 13.8 meV per Cu or Tc atom below parallel spins. The list leaves out further states, from −7.6 up. In the list, the states at 0 and +23 are metals."]}}